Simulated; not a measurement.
{"formula": "IrAl3", "space_group": "P6_3/mmc", "property": "optical response and colour of a metal", "method": {"name": "r²SCAN", "program": "dft", "known_error": "In our tests on 21 metals, its reflectance near 633 nm missed the measured one by 4 percentage points in the median, but by 19 to 28 in copper, TiN and AuAl₂, and in an earlier test by 38 in VN."}, "notes": ["The spectrum is that of independent particles, without local fields or spin–orbit coupling. The free electrons' damping isn't calculated, but taken as 0.1 eV. The transitions between bands are smeared by 0.1 eV, and their lifetimes, which would smooth peaks and dips, are left out.", "A reflectance is a flat surface's at normal incidence, and the colour is that of its mirror reflection in daylight. They and ε are means over polarisations. The film is free-standing and has that mean ε, and the sunlight is AM1.5G. The sphere is far smaller than the wavelength, and a value for a range is a mean over photon energy.", "The lowest plasmon is taken as the first energy at which ε₁ rises through zero with an ε₂ under 2, or under 5 if that zero is sharp. The strongest peak of energy loss can lie far higher. Over 8 eV ε₁ often grazes zero, so the plasmon can be many eV wide, and another zero could have counted. Its energy hasn't been tested against measurement."], "structure": {"cell": {"a": 4.271, "c": 7.744}, "sites": [["Ir", "2c", "1/3", "2/3", 0.25], ["Al", "2b", 0, 0, 0.25], ["Al", "4f", "1/3", "2/3", 0.5798]], "relaxed_in": "r²SCAN", "starting_structure": "a calculated one from the Alexandria database"}, "values": {"unscreened_plasma_energy_of_free_electrons_eV": 3.43, "least_unscreened_plasma_energy_over_polarisations_eV": 3.34, "polarisation_of_plasmon_and_onset": "none, as they are those of the mean ε", "lowest_plasmon_eV": 19.53, "interband_onset_eV": null, "reflectance_percent": {"450 nm": 38, "550 nm": 38, "633 nm": 38, "650 nm": 38}, "permittivity_at_633_nm": {"ε1": 12, "ε2": 9.0}, "interband_ε2": {"0.5 eV": 4.6, "0.75 eV": 7.2, "1 eV": 8.9, "1.25 eV": 7.3, "1.5 eV": 6.5, "2 eV": 9.1, "3 eV": 11, "5 eV": 15}, "colour_CIELAB": {"L*": 68, "a*": 0, "b*": 0, "C*": 0}, "sunlight_absorbed_by_an_opaque_piece_percent": 62, "daylight_through_a_10_nm_film_percent": 37, "width_of_hyperbolic_range_eV": 0.0, "absorption_of_a_small_sphere_in_water_um2_per_um3": {"400 to 700 nm": 8.1, "700 to 1350 nm": 5.3}, "mean_interband_ε2_from_800_to_2500_nm": 7.2}, "ground_state": {"method": "r²SCAN", "program": "dft", "energy_above_hull_meV_per_atom": 0, "magnetic_order": "none"}, "notes_on_the_results": {"notes": ["The free electrons' plasma energy is 3.43 eV (3.3 across c and 3.6 along c). The mean ε₁ first rises through zero at 0.76 eV, but with an ε₂ of 10 that is too damped to count as a plasmon. The lowest zero that is sharp, or has little loss, is the plasmon at 19.53 eV.", "Up to 8 eV, the mean ε₂ of the transitions between bands has local peaks of 8.9 at 1.0 eV and 19 at 5.4 eV. It is already over 1 at 0.3 eV, the lowest energy that is looked at, so no onset is given. A clear window, in which it stays under 1 just above the plasmon, is looked for only where the plasmon lies under 5 eV.", "At 633 nm, depending on the polarisation, it reflects 39% across c and 35% along c, a contrast of 4 points.", "Between 0.5 and 5 eV, a small sphere of it in water absorbs with its most prominent peak at 0.79 eV, where its cross-section for each volume is 7.6 μm² per μm³ and ε is −3.4 + 7.0i for the polarisation that absorbs most. By 5 eV that cross-section has risen further, to 27. The sphere's plasmon needs ε₁ near −3.5 and a small ε₂.", "From 4.78 eV to 5.02 eV, ε₁ is negative for one polarisation and positive for another, and that is the widest of several such stretches. But to count as hyperbolic it has to be larger in size than ε₂ in both, and no such range is 0.05 eV wide. Within that stretch it comes nearest at 4.88 eV, where ε is 7.7 + 14i across c and −0.65 + 16i along c.", "The remaining notes are on the crystal's structure and ground state.", "The crystal's relaxation began in space group Pnma with 16 atoms in the primitive cell, and ended within 0.03 Å of the higher symmetry of space group P6_3/mmc."]}, "run_times": {"this_property": ["r²SCAN single point with independent-particle optics (8 atoms, 600 k-points, 75 bands, k·p interpolation between the k-points): 38 s on 4 vCPUs (AMD EPYC)."]}}